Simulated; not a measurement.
{"formula": "Ti4Fe5Al", "space_group": "P4/mmm", "property": "surface energy and work function", "of": {"face": "(0 0 1)", "terminations": ["Al, with Fe at 1.45 Å beneath it as cut", "Fe, with Ti at 1.37 Å beneath it as cut"]}, "method": {"name": "r²SCAN on a slab", "program": "dft", "known_error": "In our r²SCAN tests, work functions were 0.2 eV too low on average and up to 0.7 (37 faces of 16 crystals), and five elements' mean surface energies within 21% of measurement; compounds' are untested."}, "notes": ["The slab has no spin, so any moment that Fe would take up at the face is left out.", "The surface stress is rough: in our test on one face of a metal, it went from 0.8 to 1.9 N/m with the mesh and the thickness.", "The cut breaks 46.8 Fe–Al (2.52 Å), 11.7 Fe–Fe (2.89 Å) and 11.7 Ti–Al (2.82 Å) bonds per nm², for the two new faces together.", "The slab's two sides differ, so its energy and stress are their means, and any pair of numbers is in the order of the terminations.", "The slab is bare and stoichiometric. A learned potential (PET-OMat) chose its cut and starting positions, from which r²SCAN relaxed it, with its middle held. A reconstruction may have been missed, and no other thickness was tried.", "The remaining notes are on the crystal's structure and ground state.", "r²SCAN puts the magnetic metals Cr, Fe and Co too low in energy beside many of their compounds, so one that has been made can seem unstable, most of all where that element is among its competing phases."], "values": {"mean_surface_energy_J_per_m2": 2.87, "work_function_eV": [3.18, 3.84], "mean_tensile_surface_stress_averaged_over_directions_N_per_m": 0.6, "outer_atoms_move_out_from_slab_middle_A": [{"Al": -0.1}, {"Fe": -0.15}]}, "structure": {"cell": {"a": 2.924, "c": 14.538}, "sites": [["Ti", "2g", 0, 0, 0.102], ["Ti", "2g", 0, 0, 0.306], ["Fe", "1c", 0.5, 0.5, 0], ["Fe", "2h", 0.5, 0.5, 0.2003], ["Fe", "2h", 0.5, 0.5, 0.4005], ["Al", "1b", 0, 0, 0.5]], "relaxed_in": "r²SCAN", "starting_structure": "a calculated one from the Alexandria database", "slab": {"atoms": 10, "thickness_A": 14.5, "surface_cell": {"a": 2.92, "b": 2.92, "gamma": 90.0}}}, "ground_state": {"method": "r²SCAN", "program": "dft", "energy_above_hull_meV_per_atom": 50, "magnetic_order": "none"}, "run_times": {"this_property": ["The learned potential PET-OMat, first guess at the structure, which DFT may not use (10 atoms): 6 s on 4 vCPUs (AMD EPYC).", "The learned potential PET-OMat, screening and relaxations of candidate slabs, 4 runs (at most 112 atoms): from 26 s (1 face) to 3.5 min (15 faces) on 16 vCPUs (AMD EPYC), summing to 5.5 min.", "r²SCAN relaxation in a fixed cell, 3 runs (cell with vacuum): from 27 s (10 atoms, 169 k-points, 6 steps) to 3.5 min (40 atoms, 39 k-points, 11 steps) on 16 vCPUs (Intel Xeon), summing to 6.5 min.", "r²SCAN single point (10 atoms, 361 k-points, cell with vacuum): 39 s on 4 vCPUs (Intel Xeon).", "r²SCAN single point, 5 runs: from 20 s (10 atoms, 1,805 k-points) to 2.4 min (40 atoms, 76 k-points, cell with vacuum) on 16 vCPUs, summing to 4.6 min.", "Together these used 4.5 vCPU-hours.", "These runs were for 3 cuts of its faces together."]}}